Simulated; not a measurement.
{"what": "The passage of one Sc atom through monolayer h-BN with a six-atom hole (one ring).", "series": ["Metals through monolayer h-BN with a six-atom hole (one ring) (the metal changes)", "Sc through openings in monolayer h-BN (the opening changes)", "Sc through sheets with a six-atom hole (one ring) (the sheet changes)"], "method": "Plane-wave PAW DFT in our DFT code, with a smooth cutoff about 510 eV, Gaussian smearing of 0.01 eV, a dipole correction and a search for lower electronic states at each minimum and top. Structures, and every value that names no other method, are from r²SCAN+rVV10 on Γ alone, at its own lattice constant. The values of HSE06+rVV10, rev-vdW-DF2, RPBE are single points at those structures, and not their own minima or saddles. HSE06's rVV10 has our DFT code's own fitted damping. RPBE has no dispersion. The periodic cell is neutral, with one guest, and the sheet free-standing, with no substrate, metal film or field. Energies are static, with no zero-point or thermal terms, and with collinear spin and no spin–orbit coupling.", "search": "The learned potential PET-MAD-S 1.6 proposed the structures: it dropped the atom on up to ten spots of each face (or of one, where they're alike) and put it at 16 random places in the sheet, all within 3.5 Å of the defect's middle. The minima and tops given here were then relaxed in r²SCAN+rVV10, with every atom free and the cell fixed, the tops by a climbing elastic band. The atom was also dropped into the widest channel in r²SCAN+rVV10 itself. The path is the lowest over all those hops, which may be joined through copies by symmetry. Hops that looked far lower than the highest weren't climbed. No path was tried on which the atom stays behind in place of one of the sheet's, so a lower route may exist.", "lab_check": "The barriers are unchecked, as we found no measured one for a metal's passage through a known opening. Against related measurements, mostly on supported sheets or bulk crystals, r²SCAN+rVV10 missed two of our marks. Taking a top under the free atom's energy plus 0.3 eV as passable, it gave 4 of 5 reported outcomes (3 of them inferred with DFT's help), but not the only one that was blocked, Au at bilayer silica. For K on graphene it gave a binding 46% (0.46 eV) stronger, and a height just over 7% lower, than those on graphite, against marks of 25% and 7%. It met our marks on 6 bond lengths in graphene's holes (1.2% off on average; 4 are EXAFS fits of N-doped carbon powders) and on adatoms' sites and magnetism (5 of 6 right, but not Co's site).", "known_errors": "The search can miss a lower path or minimum. A second one, with other random starts and twice the effort, moved 5 of 58 random cases' barriers by over 0.1 eV: one down by 0.4 eV (53%), and four up by 8 to 14%. Another learned potential led DFT to a barrier over 0.1 eV lower in 2 of 27 (by 4 to 5%), and to such a deeper minimum in 1 of 28 (by 7% of its binding). Cells about twice as large moved 10 barriers by 0.05 eV on average (1.5% of their mean, but 45% of the smallest), and their binding energies by up to 7%, though the cases that depend most on the k-mesh weren't among them. In 4 cases VASP, on the same structures, differed by up to 0.02 eV in the barrier (at most 8%) and up to 0.13 eV in the binding energy (29% of that one).", "definitions": "A minimum counts if the guest has pulled none of the sheet's atoms from its place and lies within 4.3 Å of the defect's axis, or else only where no other was found. A landing is the lowest such one that an atom dropped from that side relaxed into, which can lie within the sheet, or at which the proposed paths stopped at over 0.5 Å from the middle on that side, if the way from there has the same top. A barrier is the path's top over that landing, so it leaves out the energy to get away again afterwards. The binding energy is the free atom's and the empty sheet's, less that of the deepest minimum that counts, which needn't lie on the path. A height is over the sheet's middle plane, as that lies about the atom. The solid metal is hcp Sc.", "empty_sheet": {"cell": "B33N33", "unstrained_lattice_constant_A": 2.499, "faces_are_alike": true, "widest_straight_channel_radius_to_the_nuclei_A": 2.84, "buckling_A": 0.01, "cell_moment_muB": {"r²SCAN+rVV10": 0.0, "HSE06+rVV10": 0.0, "rev-vdW-DF2": 0.0, "RPBE": 0.0}, "highest_filled_and_lowest_empty_level_from_the_upper_vacuum_eV": {"r²SCAN+rVV10": [-5.41, -2.42], "HSE06+rVV10": [-6.14, -2.23]}, "about": "This is the lowest form that was found from starts near the plain cut. One whose atoms have hopped to other sites could be lower.", "largest_move_as_the_opening_relaxed_A": 0.33}, "free_atom_moment_muB": {"r²SCAN+rVV10": 1.0, "HSE06+rVV10": 1.0, "rev-vdW-DF2": 1.0, "RPBE": 1.0}, "outcome": "From above the atom relaxes as far as it does from below, so no barrier was found on the way in. What holds it back is the depth of its minimum. In r²SCAN+rVV10 the opening holds the atom 6.7 eV more tightly than the perfect sheet does, so getting away costs more than passing.", "energies": {"barrier_from_above_eV": {"r²SCAN+rVV10": 0.0}, "binding_energy_eV": {"r²SCAN+rVV10": 7.32, "HSE06+rVV10": 7.06, "rev-vdW-DF2": 7.13, "RPBE": 6.7}, "deepest_minimum_over_the_solid_metal_eV": {"r²SCAN+rVV10": -3.12}, "deepest_minimum_over_an_adatom_on_the_perfect_sheet_eV": {"r²SCAN+rVV10": -6.67, "HSE06+rVV10": -6.78, "rev-vdW-DF2": -6.6, "RPBE": -6.77}}, "agreement": {"binding_energy": "The 4 functionals span 0.62 eV (8% of r²SCAN+rVV10's value), and agree on the sign."}, "landing_from_above": {"height_A": -0.0, "nearest_neighbours_A": {"N": [2.11], "B": [2.38]}, "guest_hirshfeld_moment_muB": 0.17, "guest_bader_charge_e": 1.75, "largest_move_of_a_sheet_atom_A": 0.33, "cell_moment_muB": {"r²SCAN+rVV10": 1.0, "HSE06+rVV10": 1.0, "rev-vdW-DF2": 1.0, "RPBE": 1.0}, "highest_filled_and_lowest_empty_level_from_the_upper_vacuum_eV": {"r²SCAN+rVV10": [-4.68, -3.11], "HSE06+rVV10": [-5.26, -2.97]}}, "structures": {"about": "Cartesian positions in Å, from r²SCAN+rVV10, of the guest and of 24 of the sheet's atoms about its way.", "cell": [[14.996, 0.0, 0.0], [-7.498, 12.987, 0.0], [0.0, 0.0, 14.0]], "empty": ["B -1.15 3.59 0.00", "N 0.00 2.84 0.00", "B 2.54 -2.80 0.00", "N 3.76 -3.61 0.00", "N 2.46 -1.42 0.00", "B 2.79 1.61 0.00", "N 3.77 0.70 0.00", "B 1.15 3.59 0.00", "N 2.49 2.91 0.01", "B 3.69 -0.80 0.00", "N 5.00 -1.45 0.00", "B 5.03 1.44 0.00", "N -3.76 -3.61 0.00", "N -3.77 0.70 0.00", "B -1.27 -5.08 0.00", "B -2.54 -2.80 0.00", "N -1.28 -3.61 0.00", "B -3.69 -0.80 0.00", "N -2.46 -1.42 0.00", "B -2.79 1.61 0.00", "N -2.49 2.91 -0.01", "B 1.27 -5.08 0.00", "B 0.00 -3.22 0.00", "N 1.28 -3.61 0.00"], "landing_from_above": ["Sc 0.49 -0.55 -0.01", "B -1.16 3.58 0.00", "N -0.01 2.80 0.00", "B 2.49 -2.87 0.00", "N 3.75 -3.61 0.00", "N 2.42 -1.42 -0.01", "B 2.56 1.47 0.00", "N 3.75 0.71 0.00", "B 1.19 3.55 0.00", "N 2.49 2.87 0.00", "B 3.69 -0.75 0.00", "N 4.98 -1.45 0.00", "B 5.00 1.44 0.00", "N -3.71 -3.59 0.00", "N -3.77 0.70 0.00", "B -1.24 -5.04 0.00", "B -2.45 -2.81 0.00", "N -1.22 -3.60 0.00", "B -3.66 -0.79 0.00", "N -2.40 -1.38 0.00", "B -2.82 1.63 0.00", "N -2.49 2.92 0.00", "B 1.25 -5.07 0.00", "B 0.03 -2.89 0.00", "N 1.26 -3.64 0.00"]}, "run_times": ["relaxation with r²SCAN+rVV10 in our DFT code (2 atoms): 4 s on 8 vCPUs (AMD EPYC).", "starting structures, relaxed by the learned potential PET-MAD-S 1.6 (66 atoms): 75 s on 4 vCPUs (AMD EPYC).", "r²SCAN+rVV10 relaxations in our DFT code, with searches for lower electronic states, 22 runs (66 to 67 atoms): 25 to 435 s each on 16 vCPUs (AMD EPYC, Intel Xeon).", "a search for resting places and paths, by the learned potential PET-MAD-S 1.6 (67 atoms): 174 s on 8 vCPUs (AMD EPYC).", "single points in our DFT code, with searches for lower electronic states, by r²SCAN+rVV10, rev-vdW-DF2, RPBE, 3 runs (1 to 67 atoms): 45 to 112 s each on 16 vCPUs (AMD EPYC, Intel Xeon).", "HSE06+rVV10 single point in our DFT code, started from r²SCAN+rVV10's, with searches for lower electronic states (67 atoms): 26 s on one H100.", "HSE06+rVV10 single point in our DFT code, started from r²SCAN+rVV10's, with searches for lower electronic states, 2 runs (1 to 66 atoms): 18 to 21 s each on one H200.", "r²SCAN+rVV10 relaxation of the solid metal in our DFT code (2 atoms): 41 s on 8 vCPUs (Intel Xeon)."]}